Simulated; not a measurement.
{"formula": "Sc4RhPd2Au", "space_group": "R-3m", "property": "relaxed structure and formation energy", "method": {"name": "r²SCAN", "program": "dft", "known_error": "On alloys and other crystals with few anions or none in our tests, it missed measured formation enthalpies by 0.05 eV per atom and volumes by 1.5% on average. Its competing phases and elements may have used any of our builds. Put on one zero, their energies agreed within 0.13 meV per atom in nine of ten, but about one magnetic run in fifty ended in another state."}, "notes": ["A learned potential took the relaxation's first steps, and DFT finished it. No distortion of lower symmetry was looked for, except any that an order of spins or orbitals brings, so the crystal may be unstable against one.", "The values with spin–orbit coupling rest on a further run, with no atom moved. All the others leave it out.", "The hull is built from a list of measured and predicted phases of these elements, in the same method. Most of those were relaxed by a learned potential and then loosely by DFT, which in a few left the potential's cell as it was.", "In our tests the cohesive energies of 22 transition metals missed by 0.4 eV per atom on average, and a compound carries its elements' errors in proportion.", "The states at the Fermi level are averaged over about 0.1 eV.", "A label such as Sc1 counts that element's sites, in the structure's order.", "Our list of phases has no other structure of this formula, so none was compared."], "values": {"formation_energy_eV_per_atom": -0.924, "energy_above_hull_meV_per_atom": 14, "cohesive_energy_eV_per_atom": 5.07, "band_gap_eV": 0.0, "states_at_fermi_level_per_eV_per_atom": 0.59, "unenhanced_sommerfeld_coefficient_mJ_per_K2_per_mol_of_atoms": 1.4, "density_g_per_cm3": 8.01, "volume_Å3_per_atom": 17.95, "magnetic_order": "none", "formation_energy_with_spin_orbit_eV_per_atom": -0.93, "band_gap_with_spin_orbit_eV": 0.0, "states_at_fermi_level_with_spin_orbit_per_eV_per_atom": 0.63, "dimensions_of_bonding": 3, "is_polar": false, "nearest_neighbours_Å": {"Sc–Pd": 2.76, "Sc–Rh": 2.78, "Sc–Au": 2.88}, "neighbours": {"Sc1": "1 Rh at 2.78 Å, 4 Pd (3 at 2.84 and 1 at 3.00 Å), 3 Au at 2.88 Å and 6 Sc (3 at 3.28 and 3 at 3.40 Å)", "Sc2": "4 Pd (1 at 2.76 and 3 at 2.86 Å), 3 Rh at 2.83 Å, 1 Au at 2.93 Å and 6 Sc (3 at 3.23 and 3 at 3.28 Å)", "Rh": "8 Sc (2 at 2.78 and 6 at 2.83 Å) and 6 Pd at 3.27 Å", "Pd": "8 Sc at 2.76 to 3.00 Å, 3 Rh at 3.27 Å and 3 Au at 3.33 Å", "Au": "8 Sc (6 at 2.88 and 2 at 2.93 Å) and 6 Pd at 3.33 Å"}, "lowest_mixture_of_other_formulas": [{"formula": "ScPd", "space_group": "Pm-3m", "share_of_atoms": 0.5, "formation_energy_eV_per_atom": -0.908, "structure_is_from": "the Materials Project"}, {"formula": "ScRh", "space_group": "Pm-3m", "share_of_atoms": 0.25, "formation_energy_eV_per_atom": -1.075, "structure_is_from": "the Materials Project"}, {"formula": "ScAu", "space_group": "Cmcm", "share_of_atoms": 0.25, "formation_energy_eV_per_atom": -0.86, "structure_is_by_analogy": true}], "energy_above_that_mixture_meV_per_atom": 14}, "structure": {"cell": {"a": 4.659, "c": 22.918}, "sites": [["Sc", "6c", 0, 0, 0.1213], ["Sc", "6c", 0, 0, 0.3724], ["Rh", "3a", 0, 0, 0], ["Pd", "6c", 0, 0, 0.2521], ["Au", "3b", 0, 0, 0.5]], "relaxed_in": "r²SCAN", "before_relaxation": {"source": "a calculated one from the Alexandria database", "space_group": "R-3m", "cell": {"a": 4.687, "c": 23.03}, "sites": [["Sc", "6c", 0, 0, 0.1211], ["Sc", "6c", 0, 0, 0.3723], ["Rh", "3a", 0, 0, 0], ["Pd", "6c", 0, 0, 0.2519], ["Au", "3b", 0, 0, 0.5]]}}, "notes_on_the_results": {"notes": ["The formation energy is relative to hcp Sc (ferromagnetic in r²SCAN, unlike the real metal; the moments lower that metal by about 40 meV per Sc atom), fcc Rh, fcc Pd (ferromagnetic in r²SCAN, unlike the real metal; the moments lower that metal by about 10 meV per Pd atom) and fcc Au.", "The ScAu in the mixture lies 5 meV per atom below a measured form, which is in space group Pm-3m (COD 1510291).", "No lower state came from starting with parallel spins."]}, "run_times": {"relaxation_and_ground_state": ["The learned potential PET-MAD, first guess at the structure, which DFT may not use (8 atoms): 12 s on 4 vCPUs (AMD EPYC).", "r²SCAN single point, 5 runs (8 atoms): from 8 s (256 k-points, light settings) to 18 s (784 k-points) on 4 vCPUs (AMD EPYC), summing to 64 s.", "r²SCAN relaxation (8 atoms, 256 k-points, 4 steps): 15 s on 4 vCPUs (AMD EPYC).", "r²SCAN single point with band energies (8 atoms, 338 k-points, bands at 154 k-points): 21 s on 4 vCPUs (AMD EPYC).", "r²SCAN single point with density of states (8 atoms, 196 k-points, 1,568-point k-mesh for the density of states): 15 s on 4 vCPUs (AMD EPYC).", "r²SCAN+SOC single point with density of states (8 atoms, 196 k-points, 1,568-point k-mesh for the density of states): 21 s on 16 vCPUs (AMD EPYC).", "Together these used 14 vCPU-minutes."]}}